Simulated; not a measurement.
{"formula": "BaAg2SiTe2Se2", "space_group": "C2", "property": "refractive index and optical absorption", "method": {"name": "r²SCAN+rVV10 by independent particles, moved to HSE06's gap, without excitons, local fields, phonons or spin–orbit coupling", "program": "dft", "known_error": "In our tests on 54 crystals with direct gaps over 1.2 eV, it missed the refractive index measured below the gap by 3% on average, while Abbe numbers were about a quarter too high, and absorption near the edge was often only half the measured."}, "notes": ["The onsets share the error of HSE06's gap. In our tests on 80 compounds of Cu or Ag, HSE06 missed the measured gap by 0.35 eV on average, and was usually too narrow.", "Coordinates of k are in the reciprocal axes of the conventional cell.", "The remaining notes are on the crystal's structure and ground state.", "r²SCAN+rVV10 puts Cu's and Ag's filled d levels too high, so such a compound's gap is typically 0.6 to 1.1 eV too narrow, and can close."], "caution": "Some of these results are doubtful; see the notes after them.", "structure": {"cell": {"a": 11.033, "b": 7.252, "c": 7.375, "beta": 129.48}, "sites": [["Ag", "4c", 0.1809, 0, 0.6712], ["Ba", "2a", 0, 0.0465, 0], ["Si", "2b", 0, 0.4889, 0.5], ["Te", "4c", 0.1448, 0.6968, 0.8532], ["Se", "4c", 0.1678, 0.3163, 0.4889]], "relaxed_in": "r²SCAN+rVV10", "starting_structure": "a calculated one from the Open Quantum Materials Database"}, "values": {"refractive_index_at_long_wavelengths": 2.74, "electronic_permittivity": 7.52, "refractive_index_at_589_nm": 3.06, "refractive_index_at_589_nm_by_polarisation": {"at 19° from a": 2.84, "at 21° from c": 3.16, "along b": 3.17}, "birefringence_at_long_wavelengths": 0.223, "birefringence_at_589_nm": 0.324, "abbe_number": null, "onset_of_direct_absorption_at_1_per_μm_eV": 2.0, "onset_above_band_gap_eV": 1.19, "onset_of_direct_absorption_at_10_per_μm_eV": 2.82, "direct_absorption_at_589_nm_per_μm": 1.3, "efficiency_of_an_ideal_solar_cell_0.5_μm_thick_by_direct_absorption_percent": 10.7}, "ground_state": {"method": "r²SCAN+rVV10", "program": "dft", "energy_above_hull_meV_per_atom": 47, "magnetic_order": "none"}, "notes_on_the_results": {"notes": ["Every transition is moved up by 0.41 eV, which makes the least direct gap 0.81 eV, as in HSE06. That is also its band gap.", "The transition across r²SCAN+rVV10's least direct gap, at the zone-boundary point k = (1, 0, 0), is weak: its Kane energy 2|p|²/m is 0.09 eV, as a mean over polarisations. The first transition at that point whose mean Kane energy is 1 eV or more lies 1.72 eV higher.", "Direct absorption that is under 1 per μm, but can still matter in a thick piece, begins at the least direct gap of 0.81 eV.", "Some polarisation reaches 1 per μm at 1.76 eV, and at 2.49 eV all of them do, a spread of 0.73 eV. The first polarisation lies along b and the last at 11° from a, 90° apart.", "Up to 8 eV, the mean ε₂, smoothed by 0.1 eV, has peaks of 11 at 4.1 eV and 9.8 at 5.5 eV.", "Light of 589 nm lies above the direct gap, so the index there is the real part of a complex one, which we haven't tested and which can change fast with the wavelength. The mean index rises by 0.3867 from 656 to 486 nm, for an Abbe number of 5.3, which doesn't count, since the crystal absorbs at or near those wavelengths.", "Sunlight (AM1.5G) offers 53.7 mA/cm² above the band gap of 0.81 eV, of which a film 500 nm thick on a mirror, with no reflection at its front, absorbs 22.9. With only the radiative loss of a perfect absorber with that gap, a film's efficiency would be 10.7%. That is as uncertain as the absorption near the edge.", "The shift exceeds the gap that it corrects, so the strength of the absorption near the edge is uncertain. If p, d or f levels of Te form a band edge, spin–orbit coupling mixes them, which can brighten a weak or forbidden transition, though not one that parity forbids, and can shrink the spread between polarisations."]}, "run_times": {"this_property": ["HSE06 single point with band energies (8 atoms, 4×4×4 k-mesh, bands at 1 k-point): 14 s on 16 vCPUs (AMD EPYC).", "HSE06 single point (8 atoms, 4×4×4 k-mesh): 43 s on 16 vCPUs (Intel Xeon).", "r²SCAN+rVV10 single point with independent-particle optics (8 atoms, 144 k-points, 72-point k-mesh for the optics, 104 bands, k·p interpolation between the k-points): 2.4 min on 4 vCPUs (Intel Xeon).", "r²SCAN+rVV10 single point with independent-particle optics (8 atoms, 144 k-points, 1 k-point for the optics, 16 empty bands): 1.7 min on 4 vCPUs (Intel Xeon).", "Together these used 32 vCPU-minutes."]}}